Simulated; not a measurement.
{"formula": "CoTcO4Br", "space_group": "P-1", "property": "effective masses", "method": {"name": "r²SCAN+U+rVV10 without spin–orbit coupling or phonons, as the bare bands' conductivity masses, averaged over each edge's carriers at 300 K", "program": "The DFT code and BoltzTraP2 26.3.1"}, "notes": ["A carrier's mass is the harmonic mean over directions.", "The distance to the next band is the least at one k-point, among the states within 0.1 eV of the edge.", "The moments are held in their order, which a real crystal may have lost at 300 K. Another order, even of nearly the same energy, can halve or double a heavy mass.", "These masses can depend strongly on the U, and with the same U two codes differed by a quarter in one of our tests. Real carriers in such a crystal may hop as small polarons, which are left out.", "The remaining notes are on the crystal's structure and ground state.", "In our tests on oxides, the gap in r²SCAN with a U missed measured ones by 0.5 eV on average, and was about as often too wide as too narrow.", "r²SCAN+U+rVV10 can choose the wrong magnetic order, or give one to a crystal that really has none.", "With a U, an order of the d orbitals can distort a crystal far more than it really does."], "caution": "Some of these results are doubtful; see the notes after them.", "values": {"electron_mass_mₑ": 18, "electron_masses_by_direction_mₑ": {"at 6° from [111]": 9.7, "at 13° from [01−1]": 24, "at 19° from a": 49}, "electron_density_of_states_mass_mₑ": 14, "effective_density_of_conduction_states_at_300_K_per_cm3": 1.3e+21, "distance_to_the_next_conduction_band_of_its_spin_eV": 0.0, "hole_mass_mₑ": 6.9, "hole_masses_by_direction_mₑ": {"at 11° from b": 3.1, "at 13° from the normal to the bc plane": 16, "at 18° from c": 23}, "hole_density_of_states_mass_mₑ": 8.3, "effective_density_of_valence_states_at_300_K_per_cm3": 6e+20, "distance_to_the_next_valence_band_of_its_spin_eV": 0.01}, "structure": {"cell": {"a": 6.015, "b": 6.23, "c": 6.847, "alpha": 103.81, "beta": 109.15, "gamma": 98.05}, "sites": [["Co", "2i", 0.1766, 0.3883, 0.3859], ["Tc", "2i", 0.1783, 0.2369, 0.8405], ["O", "2i", 0.0296, 0.9566, 0.7116], ["O", "2i", 0.0984, 0.4048, 0.6646], ["O", "2i", 0.1048, 0.3329, 0.063], ["O", "2i", 0.4774, 0.2551, 0.9212], ["Br", "2i", 0.4586, 0.7697, 0.5733]], "relaxed_in": "r²SCAN+U+rVV10 (U = 2.3 eV on Co)", "starting_structure": "a calculated one from the Alexandria database"}, "ground_state": {"method": "r²SCAN+U+rVV10", "program": "dft", "energy_above_hull_meV_per_atom": 30, "magnetic_order": "antiferromagnetic", "kind_of_order_is_decided_in_this_method": false}, "notes_on_the_results": {"notes": ["The magnetic cell is twice as large as the crystal's primitive cell. That folds the bands, so the next band can be the same one, brought from another wavevector.", "The remaining notes are on the crystal's structure and ground state.", "The crystal's relaxation began in space group C2/m with 14 atoms in the primitive cell, and didn't keep that symmetry.", "The magnetic order is undecided, since the lowest states are too close to rank with confidence.", "The gap depends on the order: in r²SCAN+U+rVV10 and on the same k-points, another state, with a net moment of 3.0 μB per formula unit, has a gap that is 0.22 eV narrower."], "on_the_method": {"known_error": "We have no test on magnets or on bands as narrow as its electrons' and holes', whose masses depend strongly on the functional and the U, and whose real carriers often hop as small polarons."}}, "run_times": {"this_property": ["r²SCAN+U+rVV10 single point with band energies, 6 runs (28 atoms, 90 k-points, spin-polarised): from 28 s (bands at 2 k-points) to 3.0 min (bands at 320 k-points) on 16 vCPUs, summing to 7.6 min.", "BoltzTraP2, band interpolation and Boltzmann transport (28 atoms, 20 bands, 355 irreducible k-points): 7 s on 4 vCPUs (AMD EPYC).", "Together these used 2.0 vCPU-hours."]}}